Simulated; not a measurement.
{"formula": "CsBe2GaCl6", "space_group": "C2/c", "property": "relaxed structure and formation energy", "method": {"name": "r²SCAN+rVV10", "program": "dft"}, "notes": ["A learned potential took the relaxation's first steps, and DFT finished it. No distortion of lower symmetry was looked for, except any that an order of spins or orbitals brings, so the crystal may be unstable against one.", "The hull is built from a list of measured and predicted phases of these elements, in the same method. Most of those were relaxed by a learned potential and then loosely by DFT, which in a few left the potential's cell as it was.", "A label such as Cl1 counts that element's sites, in the structure's order.", "The formation energy is relative to bcc Cs, hcp Be, α-Ga and Cl₂ molecules.", "Our list of phases has no other structure of this formula, so none was compared.", "The gap of a halide in r²SCAN+rVV10 is typically 25 to 35% too narrow, by our tests."], "structure": {"cell": {"a": 10.697, "b": 13.221, "c": 9.019, "beta": 110.41}, "sites": [["Cs", "4e", 0, 0.1527, 0.25], ["Be", "8f", 0.2454, 0.386, 0.29], ["Ga", "4e", 0, 0.5718, 0.25], ["Cl", "8f", 0.0801, 0.3924, 0.1124], ["Cl", "8f", 0.1623, 0.2392, 0.6548], ["Cl", "8f", 0.1979, 0.0053, 0.0821]], "relaxed_in": "r²SCAN+rVV10", "before_relaxation": {"source": "a calculated one from the Alexandria database", "space_group": "C2/c", "cell": {"a": 10.994, "b": 14.138, "c": 9.465, "beta": 112.34}, "sites": [["Cs", "4e", 0, 0.1549, 0.25], ["Be", "8f", 0.2406, 0.3877, 0.2823], ["Ga", "4e", 0, 0.5566, 0.25], ["Cl", "8f", 0.0739, 0.3927, 0.1091], ["Cl", "8f", 0.1678, 0.2288, 0.6578], ["Cl", "8f", 0.2017, 0.0021, 0.1]]}}, "values": {"formation_energy_eV_per_atom": -1.615, "energy_above_hull_meV_per_atom": 123, "cohesive_energy_eV_per_atom": 3.56, "band_gap_eV": 4.96, "gap_is_direct": false, "least_direct_gap_eV": 5.01, "density_g_per_cm3": 2.41, "volume_Å3_per_atom": 29.89, "magnetic_order": "none", "dimensions_of_bonding": 3, "is_polar": false, "nearest_neighbours_Å": {"Be–Cl": 1.9, "Ga–Cl": 2.94, "Cs–Cl": 3.58}, "neighbours": {"Cs": "10 Cl at 3.58 to 3.70 Å", "Be": "3 Cl (1 at 1.90, 1 at 1.92 and 1 at 1.93 Å) [BeCl₃ trigonal plane]", "Ga": "8 Cl at 2.94 to 3.32 Å", "Cl1": "1 Be at 1.93 Å, 2 Ga at 2.94 and 3.11 Å and 1 Cs at 3.61 Å", "Cl2": "1 Be at 1.90 Å, 1 Ga at 3.32 Å and 2 Cs at 3.64 and 3.70 Å", "Cl3": "1 Be at 1.92 Å, 1 Ga at 3.18 Å and 2 Cs at 3.58 and 3.66 Å"}, "shortest_distances_of_other_pairs_Å": {"Be–Ga": 3.52, "Cs–Be": 3.99}, "lowest_mixture_of_other_formulas": [{"formula": "CsBe2Cl5", "space_group": "C2", "share_of_atoms": 0.533, "formation_energy_eV_per_atom": -1.927, "structure_is_by_analogy": true}, {"formula": "BeCl2", "space_group": "I4_1/acd", "share_of_atoms": 0.2, "formation_energy_eV_per_atom": -1.707, "structure_is_from": "the Materials Project"}, {"formula": "CsGaCl4", "space_group": "Pnma", "share_of_atoms": 0.2, "formation_energy_eV_per_atom": -1.846, "structure_is_from": "the Materials Project"}, {"formula": "Ga", "share_of_atoms": 0.067}], "energy_above_that_mixture_meV_per_atom": 123}, "notes_on_the_results": {"notes": ["Through its 3 Cl, Be shares an edge with 1 Ga, and corners with 2 Ga. Through its 8 Cl, Ga shares edges with 2 Be and 2 Ga, and corners with 4 Be. That count leaves out Cs.", "No moments survive from a start with parallel spins.", "The band gap is indirect, from a point near k = (0.84, 0, −0.32) to the zone-boundary point k = (0.5, 0.5, 0). The least direct gap lies at the zone-boundary point k = (0.5, 0.5, 0). Here k is in the reciprocal axes of the conventional cell."], "on_the_method": {"known_error": "On compounds with a large volume per atom in our tests, it missed measured formation enthalpies by 0.06 eV per atom and volumes by 1.7% on average. Its competing phases and elements may have used any of our builds. Put on one zero, their energies agreed within 0.13 meV per atom in nine of ten, but about one magnetic run in fifty ended in another state."}}, "run_times": {"relaxation_and_ground_state": ["The learned potential PET-MAD, first guess at the structure, which DFT may not use (20 atoms): 21 s on 4 vCPUs (AMD EPYC).", "r²SCAN+rVV10 single point (20 atoms, 18 k-points, spin-polarised): 11 s on 16 vCPUs (Intel Xeon).", "r²SCAN+rVV10 relaxation, 2 runs (20 atoms): 11 s (18 k-points, 9 steps) and 22 s (84 k-points, 2 steps) on 16 vCPUs.", "r²SCAN+rVV10 single point with band energies, 3 runs (20 atoms, 18 k-points): from 5 s (bands at 15 k-points) to 20 s (bands at 61 k-points) on 16 vCPUs, summing to 35 s.", "Together these used 22 vCPU-minutes."]}}